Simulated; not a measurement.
{"formula": "InGa3N4", "space_group": "P-43m", "property": "point defect", "of": {"defect": "interstitial Ga"}, "method": {"name": "HSE06 supercell at one k-point, with the atoms held where r²SCAN left them after a search in PBEsol, and corrected for its size", "program": "VASP 6.6.1, with our DFT code for the band gap and the permittivities, and pydefect 0.10.1 for the correction", "known_error": "This sort of defect wasn't checked systematically, but donors' levels deeper than 0.1 eV were 0.3 eV from measured ones on average, and anion vacancies' 0.5 eV."}, "notes": ["Charges from +3 to +1 were calculated, in a supercell of 72 atoms whose images lie 10.3 Å apart. There, at one mean-value k-point, away from Γ, VASP relaxed six defect structures with PBEsol, and then, with r²SCAN, the best at each charge that the defect held. A relaxation stops, often at its first step in the second functional, once it is predicted to gain under 4 meV more in the first or 8 meV in the second, and that gain is counted. One that runs out of steps may have up to 50 meV left. The size correction (after Kumagai and Oba) uses a static permittivity of 11.0.", "Only its likeliest places were calculated, so a lower one may have been missed. Only the nearest neighbours are listed, so longer bonds may be left out.", "A shallow level's depth isn't the hybrid's own, since the model takes its mass and permittivity from the study in r²SCAN.", "The remaining notes are on the crystal's structure and ground state.", "The gap in r²SCAN is typically 20 to 30% too narrow, by our tests."], "caution": "Some of these results are doubtful; see the notes after them.", "values": {"host_band_gap_eV": 2.14, "stable_charges": [3, 2, 1, 0], "further_charges_may_be_stable": true, "transition_levels": [{"charges": "+3/+2", "above_valence_band_eV": 1.99, "below_conduction_band_eV": 0.15, "kind": "shallow donor"}, {"charges": "+2/+1", "above_valence_band_eV": 2.08, "below_conduction_band_eV": 0.07, "kind": "shallow donor"}, {"charges": "+1/0", "above_valence_band_eV": 2.13, "below_conduction_band_eV": 0.02, "kind": "shallow donor"}]}, "structure": {"cell": {"a": 4.623}, "sites": [["In", "1a", 0, 0, 0], ["Ga", "3c", 0, 0.5, 0.5], ["N", "4e", 0.2645, 0.2645, 0.2645]], "relaxed_in": "r²SCAN", "starting_structure": "a calculated one from the Alexandria database"}, "ground_state": {"method": "r²SCAN", "program": "our DFT code", "energy_above_hull_meV_per_atom": 55, "magnetic_order": "none"}, "notes_on_the_results": {"notes": ["VASP then ran HSE06 on two of the defect's structures and on the perfect cell, with the atoms held. Those are the states that were stable in r²SCAN or might become so, and the hybrid hasn't tested any other charge. The valence-band top is the perfect cell's highest level, moved by r²SCAN's step from its k-point to the true top, and the gap of 2.1 eV is HSE06's by our DFT code.", "As the Fermi level rises through the gap, the defect's charge goes from +3 to +2, then +1, then 0. (+3/+2) is shallow: no deeper state of its electron was found, and a hydrogen-like model with a calculated band mass of 0.14 free-electron masses binds it by roughly 0.15 eV. (+2/+1) is shallow: no deeper state of its electron was found, and a hydrogen-like model with a calculated band mass of 0.14 free-electron masses binds it by roughly 0.065 eV. (+1/0) is shallow: no supercell had that charge, and a hydrogen-like model with a calculated band mass of 0.14 free-electron masses binds it by roughly 0.016 eV. No negative state was found to be stable in the gap.", "Counting from the valence-band top, the study from r²SCAN's energies, in the same gap, has (+3/+2) shallow, about 0.15 eV from the conduction-band bottom by a hydrogen-like model; (+2/+1) shallow, about 0.065 eV from the conduction-band bottom by a hydrogen-like model; (+1/0) shallow, about 0.016 eV from the conduction-band bottom by a hydrogen-like model.", "At a charge of +3, it has 4 N at 1.88 Å.", "No run was made at a charge of 0, so a deeper state there isn't ruled out. No run was made at a negative charge, since the search stops where PBEsol shows no level of the defect's own for more electrons, so such a state isn't ruled out."]}, "run_times": {"this_property": ["Our DFT code, r²SCAN single point (8 atoms, 5×5×5 k-mesh): 5 s on 4 vCPUs (Intel Xeon Platinum 8375C).", "Our DFT code, HSE06 single point (8 atoms, 128 k-points): 11 s on 16 vCPUs (AMD EPYC).", "Our DFT code, r²SCAN single point with band energies (8 atoms, 256 k-points, bands at 4 k-points): 3 s on 4 vCPUs (Intel Xeon 6975P-C).", "Our DFT code, r²SCAN DFPT Γ-point phonons, permittivity and Born charges with their ground state (8 atoms, 256 k-points, further k-points of its own for the field's response): 55 s on 4 vCPUs (Intel Xeon 6975P-C).", "pydefect, finite-size charge corrections, 10 runs: 2 s each on 4 vCPUs (AMD EPYC), summing to 20 s.", "Its runs, timed or not, include those on the perfect crystal, and the semilocal search for the defect's structures."]}}